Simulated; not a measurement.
{"formula": "Li3MgRh2O6", "space_group": "C2/m", "property": "relaxed structure and formation energy", "method": {"name": "r²SCAN", "program": "dft", "known_error": "On oxides and halides in our tests, it missed measured formation enthalpies by 0.07 eV per atom and volumes by 1% on average. Its competing phases and elements may have used any of our builds. Put on one zero, their energies agreed within 0.13 meV per atom in nine of ten, but about one magnetic run in fifty ended in another state."}, "notes": ["A learned potential took the relaxation's first steps, and DFT finished it. No distortion of lower symmetry was looked for, except any that an order of spins or orbitals brings, so the crystal may be unstable against one.", "The hull is built from a list of measured and predicted phases of these elements, in the same method. Most of those were relaxed by a learned potential and then loosely by DFT, which in a few left the potential's cell as it was.", "In our tests the cohesive energies of 22 transition metals missed by 0.4 eV per atom on average, and a compound carries its elements' errors in proportion.", "The states at the Fermi level are averaged over about 0.1 eV.", "A label such as Li1 counts that element's sites, in the structure's order.", "The formation energy is relative to bcc Li, hcp Mg, fcc Rh and O₂ molecules.", "Our list of phases has no other structure of this formula, so none was compared.", "Without a U, r²SCAN can turn an insulating oxide or halide with moments into a metal.", "r²SCAN can give a metal moments that are too large, or that the real one lacks, and can choose the wrong order."], "caution": "Some of these results are doubtful; see the notes after them.", "values": {"formation_energy_eV_per_atom": -1.779, "energy_above_hull_meV_per_atom": 0, "cohesive_energy_eV_per_atom": 4.64, "band_gap_eV": 0.0, "states_at_fermi_level_per_eV_per_atom": 0.36, "unenhanced_sommerfeld_coefficient_mJ_per_K2_per_mol_of_atoms": 0.85, "density_g_per_cm3": 5.25, "volume_Å3_per_atom": 9.14, "magnetic_order": "antiferromagnetic", "kind_of_order_is_decided_in_this_method": false, "net_moment_μB_per_formula_unit": 0.0, "dimensions_of_bonding": 3, "is_polar": false, "nearest_neighbours_Å": {"Rh–O": 2.04, "Mg–O": 2.07, "Li–O": 2.09}, "neighbours": {"Li1": "6 O (2 at 2.11 and 4 at 2.15 Å) [LiO₆ octahedron]", "Li2": "6 O (2 at 2.09, 2 at 2.15 and 2 at 2.17 Å) [LiO₆ octahedron, angles 87 to 94°]", "Mg": "6 O at 2.07 Å [MgO₆ octahedron, angles 87 to 93°]", "Rh": "6 O at 2.04 Å [RhO₆ octahedron]", "O1": "2 Rh at 2.04 Å, 1 Mg at 2.07 Å and 3 Li (1 at 2.11 and 2 at 2.17 Å)", "O2": "2 Rh at 2.04 Å, 1 Mg at 2.07 Å and 3 Li (1 at 2.09 and 2 at 2.15 Å)"}, "shortest_distances_of_other_pairs_Å": {"Li–Li": 2.93, "Li–Rh": 2.93, "Li–Mg": 2.95, "Rh–Rh": 2.96, "Mg–Rh": 2.96}, "lowest_mixture_of_other_formulas": [{"formula": "Li5Rh3O8", "space_group": "P-1", "share_of_atoms": 0.444, "formation_energy_eV_per_atom": -1.558, "structure_is_by_analogy": true}, {"formula": "Li4MgRh3O8", "space_group": "R-3m", "share_of_atoms": 0.444, "formation_energy_eV_per_atom": -1.693, "structure_is_from": "Alexandria"}, {"formula": "MgO", "space_group": "Fm-3m", "share_of_atoms": 0.111, "formation_energy_eV_per_atom": -2.973, "structure_is_from": "the Materials Project"}], "energy_above_that_mixture_meV_per_atom": -4}, "structure": {"cell": {"a": 5.131, "b": 8.889, "c": 5.104, "beta": 109.52}, "sites": [["Li", "2a", 0, 0, 0], ["Li", "4g", 0, 0.3293, 0], ["Mg", "2d", 0, 0.5, 0.5], ["Rh", "4h", 0, 0.1665, 0.5], ["O", "4i", 0.239, 0, 0.7339], ["O", "8j", 0.2467, 0.3308, 0.7333]], "relaxed_in": "r²SCAN", "before_relaxation": {"source": "a guess, made by putting other elements into another crystal's structure, and relaxing or resizing it with learned potentials", "space_group": "C2/m", "cell": {"a": 5.138, "b": 8.916, "c": 5.091, "beta": 109.51}, "sites": [["Li", "2a", 0, 0, 0], ["Li", "4g", 0, 0.3294, 0], ["Mg", "2d", 0, 0.5, 0.5], ["Rh", "4h", 0, 0.1667, 0.5], ["O", "4i", 0.2397, 0, 0.7347], ["O", "8j", 0.2465, 0.3313, 0.7355]]}}, "notes_on_the_results": {"notes": ["Through its 6 O, each Li shares edges with 6 Li, 2 Mg and 4 Rh, and corners with 2 Mg and 4 Rh. Through its 6 O, Mg shares edges with 6 Li and 6 Rh, and corners with 6 Li. Through its 6 O, Rh shares edges with 6 Li, 3 Mg and 3 Rh, and corners with 6 Li.", "The relaxed crystal is itself among the listed phases, one built by analogy with a form of Na₃MgRh₂O₆.", "The magnetic order is undecided, since the lowest states are too close to rank with confidence.", "Its Fermi level lies about 0.2 eV below a gap of about 2.0 eV, with 2 holes between them for every 24 atoms."]}, "run_times": {"relaxation_and_ground_state": ["The learned potential PET-MAD, first guess at the structure, which DFT may not use (12 atoms): 9 s on 4 vCPUs (Intel Xeon).", "r²SCAN single point, 2 runs (12 atoms): 12 s (294 k-points, light settings) and 15 s (100 k-points, spin-polarised) on 4 vCPUs (Intel Xeon).", "r²SCAN single point, 19 runs (spin-polarised): from 6 s (12 atoms, 294 k-points, light settings) to 43 s (48 atoms, 80 k-points, light settings) on 16 vCPUs (Intel Xeon), summing to 5.7 min.", "r²SCAN relaxation (12 atoms, 360 k-points, spin-polarised, 5 steps): 26 s on 16 vCPUs (Intel Xeon).", "r²SCAN single point (12 atoms, 294 k-points, spin-polarised, light settings): 35 s on 16 vCPUs (Intel Xeon).", "r²SCAN single point with band energies (24 atoms, 432 k-points, bands at 329 k-points, spin-polarised): 86 s on 16 vCPUs (Intel Xeon).", "Together these used 2.2 vCPU-hours."]}}